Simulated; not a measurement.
{"formula": "AgHg2BS4", "space_group": "Pmn2_1", "property": "surface energy and band edges", "of": {"face": "(0 1 0)", "termination": "S, with Ag at 0.44 Å beneath it as cut"}, "method": {"name": "r²SCAN on a slab, with HSE06 for the band edges that are marked so", "program": "dft", "known_error": "In our tests on ten faces, ionisation energies were on average 0.4 eV off in HSE06 and 0.8 in r²SCAN, and up to 1.1 and 1.7 too low (MgO), and seven faces' affinities 0.3 and 0.4 eV off on average, and up to 0.9 and 1.2; the surface energy is untested."}, "notes": ["The cut breaks 4.0 Ag–S (2.57 Å) and 4.0 B–S (1.94 Å) bonds per nm², for the two new faces together.", "The slab is bare and stoichiometric. A learned potential (PET-OMat) chose its cut and starting positions, from which r²SCAN relaxed it, with its middle held. A reconstruction may have been missed.", "The values leave out spin–orbit coupling.", "The remaining notes are on the crystal's structure and ground state.", "r²SCAN puts Cu's and Ag's filled d levels too high, so such a compound's gap is typically 0.6 to 1.1 eV too narrow, and can close."], "values": {"surface_energy_J_per_m2": 0.26, "ionisation_energy_eV": 6.26, "electron_affinity_eV": 5.28, "ionisation_energy_hse06_eV": 6.68, "electron_affinity_hse06_eV": 5.04, "gap_at_face_eV": 0.99, "tensile_surface_stress_averaged_over_directions_N_per_m": 0.3, "outer_atoms_move_out_from_slab_middle_A": {"S": 0.23}}, "structure": {"cell": {"a": 7.796, "b": 6.621, "c": 6.456}, "sites": [["Ag", "2a", 0, 0.148, 0], ["Hg", "4b", 0.2432, 0.2992, 0.4694], ["B", "2a", 0, 0.8108, 0.4944], ["S", "2a", 0, 0.0816, 0.6084], ["S", "2a", 0, 0.8099, 0.1947], ["S", "4b", 0.2088, 0.6784, 0.5848]], "relaxed_in": "r²SCAN", "starting_structure": "a calculated one from the Alexandria database", "slab": {"atoms": 48, "thickness_A": 19.9, "surface_cell": {"a": 6.46, "b": 7.8, "gamma": 90.0}}}, "ground_state": {"method": "r²SCAN", "program": "dft", "energy_above_hull_meV_per_atom": 29, "magnetic_order": "none"}, "notes_on_the_results": {"notes": ["Another cut of this face gives 0.23 J/m²."]}, "run_times": {"this_property": ["The learned potential PET-OMat, first guess at the structure, which DFT may not use (16 atoms): 12 s on 4 vCPUs (Intel Xeon).", "The learned potential PET-OMat, screening and relaxations of candidate slabs, 3 runs (at most 128 atoms): from 1.9 min (1 face) to 8.4 min (13 faces) on 16 vCPUs, summing to 13 min.", "r²SCAN relaxation in a fixed cell (48 atoms, 12 k-points, cell with vacuum, 14 steps): 9.3 min on 4 vCPUs (Intel Xeon Platinum 8259CL).", "r²SCAN relaxation in a fixed cell, 2 runs (cell with vacuum): 33 s (32 atoms, 16 k-points, 5 steps) and 61 s (48 atoms, 12 k-points, 8 steps) on 16 vCPUs (AMD EPYC).", "r²SCAN single point, 5 runs: from 19 s (16 atoms, 5×5×5 k-mesh) to 1.9 min (48 atoms, 15 k-points, cell with vacuum) on 4 vCPUs, summing to 4.6 min.", "r²SCAN single point (32 atoms, 25 k-points, cell with vacuum): 28 s on 16 vCPUs (AMD EPYC).", "r²SCAN relaxation in a fixed cell, 7 runs (cell with vacuum): from 32 s (32 atoms, 12 k-points, 7 steps) to 2.0 min (64 atoms, 12 k-points, 10 steps) on 16 vCPUs (AMD EPYC), summing to 7.2 min.", "r²SCAN single point, 15 runs: from 14 s (32 atoms, 9 k-points, cell with vacuum) to 6.1 min (96 atoms, 45 k-points, cell with vacuum) on 16 vCPUs (AMD EPYC), summing to 16 min.", "r²SCAN single point, 2 runs (32 atoms, 9 k-points, cell with vacuum): 34 to 40 s each on 4 vCPUs (AMD EPYC).", "r²SCAN single point with band energies, 5 runs (cell with vacuum): from 64 s (48 atoms, 20 k-points, bands at 16 k-points) to 88 s (64 atoms, 15 k-points, bands at 14 k-points) on 16 vCPUs (AMD EPYC), summing to 6.1 min.", "r²SCAN single point with band energies, 2 runs (16 atoms, bands at 1 k-point): 19 s (54 k-points) and 23 s (64 k-points) on 4 vCPUs (AMD EPYC).", "HSE06 single point with band energies (16 atoms, 54 k-points, bands at 2 k-points): 46 s on 16 vCPUs (AMD EPYC).", "HSE06 single point, 5 runs (cell with vacuum): from 48 s (32 atoms, 9 k-points) to 2.5 min (48 atoms, 6 k-points) on 16 vCPUs (AMD EPYC), summing to 7.8 min.", "Together these used 15 vCPU-hours.", "These runs were for 6 cuts of its faces together."]}}